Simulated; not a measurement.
{"step": "SiH2CH3* → SiHCH3* + H*", "face": "Mo₅Si₃(110)", "about": "Part of a network of reactions for the thermal atomic layer deposition of Mo5Si3 on itself. The slab was cut from the crystal at rev-vdW-DF2's lattice (a = 9.661, c = 4.905 Å), and is 6.8 Å thick, with its lowest 39% of atoms held and Si outermost. In rev-vdW-DF2 it had the lowest surface energy of 18 endings of 3 low-index faces that aren't polar, each in its smallest cell, at chemical potentials midway between those of the film's equilibria with its two neighbouring solids. In rev-vdW-DF2's tests of this slab with Cl, CO and an adatom, a finer k-mesh than the energies' moved an energy of adsorption by up to 0.01 eV (0.7%), a wider cell (where the site was the same) by 0.010 eV (0.5%), and more held layers by 0.11 eV (5.8%), where the percentages are of those energies' mean size.", "method": "Plane-wave PAW DFT in our DFT code. rev-vdW-DF2 made the structures and vibrations, from starts that learned potentials proposed, and r²SCAN+rVV10, optB88-vdW and RPBE are single points on those structures. optB88-vdW is close kin to rev-vdW-DF2, so their agreement shows little, and RPBE has no dispersion, so it binds large fragments too weakly. A star marks what is adsorbed. Each fragment is alone in its cell on a clean face, where a film that grows is crowded and rough. Energies are electronic, with no zero-point energy unless they say so. The slab is Mo30Si24, with its lowest 21 atoms held, in a cell of 1.01 nm² by 25 Å, with a dipole correction. Its k-mesh is 2×2 shifted for structures and 3×3 for energies, which are extrapolated from a Gaussian smearing of 0.2 eV. Each energy had a search for lower electronic states. rev-vdW-DF2's also tested for a magnet, and the other methods have spin only where it found one. Wavenumbers are with the slab held still, so by the reduced mass the stretch of a bond to one of its atoms is too low, by up to about half where that atom is much the lighter. Reactants and products are each at their lowest found, and apart, from runs that aren't among those timed here. Atoms count as bonded within 1.22 times the sum of their covalent radii plus 0.1 Å, and hollows of different stacking aren't told apart.", "search": "The learned potential PET-MAD began 18 scans and 40 guesses with the bonds half made, and refined the lowest, which it also tried at 24 other places. Another learned potential climbed from 32 copies of the lowest tops. DFT tried 2 of the lowest paths, and a lower one may exist. Moves between sites and conformers are taken to be faster than the step. One calculator jumped between all these structures, which is the likely cause of any warning on its trajectory's energy.", "known_errors": ["Against 15 barriers of small molecules on Ru, Rh, Ir and NiAl, derived from measurements (three are those of functionals that match molecular beams, one of them RPBE), the mean absolute error was 0.41 eV (46% of the mean size) in rev-vdW-DF2, 0.50 (55%) in r²SCAN+rVV10, 0.35 (39%) in optB88-vdW and 0.16 (18%) in RPBE. On average rev-vdW-DF2 put the 7 from the gas 0.56 eV (77%) too low, the 5 splittings on the surface 0.29 eV (31%) too low and the 3 recombinations 0.28 eV (22%) too high. In rev-vdW-DF2, 29 differences between them of over 0.2 eV (0.87 on average) were 58% off, and 86% had the right sign. So rev-vdW-DF2 missed our pass mark (0.2 eV and 25%, with differences under 50% off and 85% right in sign). RPBE met it. Trends between faces are barely tested. No measured case had a halogen, a precursor or a large ligand, or was on Mo or a silicide.", "A random 162 steps were searched again on PET-MAD alone, about three times as hard and from another seed. In rev-vdW-DF2 its top was over 0.1 eV lower (about 14% of a typical barrier) in 24, and that much higher in 11. Only 10 of the lower ones were converged saddles that lead to the products, and those were at most 0.5 eV lower.", "As a test of the program alone, VASP made r²SCAN+rVV10 single points on the same structures for 1099 steps of smaller fragments without spin. Its barriers differed from our DFT code's by a mean 0.004 eV (0.6% of their mean size), and by at most 0.03."], "outcome": "The top is a saddle that was converged on DFT's forces, with a negative curvature along its mode. DFT relaxations from its two sides gave the structures before and after it. Those could stop at 0.05 eV/Å, so either may be a shelf and no true minimum.", "top_above_the_reactants_eV": {"rev-vdW-DF2": 0.62, "r²SCAN+rVV10": 0.6, "optB88-vdW": 0.66, "RPBE": 0.53, "range": "0.13 eV, 22% of their mean size (0.06 eV without RPBE)"}, "reaction_energy_eV": {"rev-vdW-DF2": -0.06, "r²SCAN+rVV10": -0.13, "optB88-vdW": 0.02, "RPBE": -0.03, "range": "0.15 eV, of values near zero (0.15 eV without RPBE)", "signs": "too near zero to tell"}, "rates": {"about": "By transition-state theory, at kT/h over the highest in free energy of the top and the two sides, with no tunnelling, diffusion or count of equivalent paths. Where two fragments meet, a constant is per site, and is to be multiplied by both coverages. The adsorbate's atoms vibrate harmonically on a rigid slab, with imaginary modes and those under 50 cm⁻¹ raised to that, which understates the entropy of what is loosely bound.", "°C": [200, 300, 400], "forward": {"rev-vdW-DF2_zero_point_change_to_the_top_eV": -0.06, "rev-vdW-DF2_prefactor_over_the_top_at_300_°C_per_s": "5.0e+12", "log10_rate_constant_per_s": {"rev-vdW-DF2": [6.7, 7.8, 8.6], "r²SCAN+rVV10": [6.9, 8.0, 8.7], "optB88-vdW": [6.3, 7.4, 8.3], "RPBE": [7.6, 8.6, 9.2], "range": [1.3, 1.2, 0.9], "range_without_RPBE": [0.6, 0.6, 0.4]}}, "backward": {"rev-vdW-DF2_zero_point_change_to_the_top_eV": -0.03, "rev-vdW-DF2_prefactor_over_the_top_at_300_°C_per_s": "7.7e+12", "log10_rate_constant_per_s": {"rev-vdW-DF2": [5.9, 7.1, 8.0], "r²SCAN+rVV10": [5.4, 6.7, 7.7], "optB88-vdW": [6.3, 7.5, 8.4], "RPBE": [7.1, 8.2, 8.9], "range": [1.7, 1.5, 1.2], "range_without_RPBE": [0.9, 0.8, 0.7]}}}, "in_rev-vdW-DF2": {"apart": {"SiH2CH3*": "Si to 2 Mo; H to 1 Mo", "SiHCH3*": "Si to 2 Mo and 1 Si; H to 1 Mo", "H*": "H to 2 Mo"}, "along_the_path": {"before": {"eV_against_the_top_on_the_structures_mesh": 0.0, "parting_Si5–H7_Å": 1.7, "bonded": "Si to 1 Mo and 1 Si; H to 1 Mo"}, "top": {"eV_against_the_top_on_the_structures_mesh": 0.0, "parting_Si5–H7_Å": 1.83, "bonded": "Si to 1 Mo and 1 Si; H to 1 Mo"}, "after": {"eV_against_the_top_on_the_structures_mesh": -0.04, "parting_Si5–H7_Å": 2.28, "bonded": "Si to 1 Mo and 1 Si; H to 2 Mo"}}, "at_the_top": {"bonds_to_the_slab_Å": {"Si5–Si(s)": [2.33], "Si5–Mo(s)": [2.6], "H7–Mo(s)": [1.81]}, "own_bonds_Å": {"C1–H2": 1.1, "C1–H3": 1.1, "C1–H4": 1.1, "C1–Si5": 1.88, "Si5–H6": 1.5, "Si5–H7": 1.83}, "bader_charge_e": -0.07, "bader_charges_e": {"C1": -0.72, "H2": 0.03, "H3": 0.02, "H4": 0.02, "Si5": 1.65, "H6": -0.65, "H7": -0.43}, "work_function_eV": {"clean": 4.92, "with_it": 4.46}, "d_band_centre_of_the_bonded_atoms_when_clean_eV": -0.32, "largest_move_of_a_slab_atom_Å": 0.19, "wavenumbers_cm-1": "97i 70 105 132 186 269 373 542 635 674 704 751 872 1231 1395 1400 1560 2087 2937 3012 3034", "structure_Å": "C1 0.00 0.00 3.06; H2 -0.02 -0.76 3.86; H3 -1.03 0.32 2.85; H4 0.56 0.87 3.44; Si5 0.88 -0.67 1.55; H6 2.28 -1.05 1.93; H7 1.31 0.88 0.66; Mo(s) 0.59 0.23 -0.88; Si(s) 0.00 -2.29 0.13"}}, "run_times": ["a search for a fragment's poses with the learned potential PET-MAD (61 atoms): 154 s on 16 vCPUs (AMD EPYC).", "a search for a step's saddles with the learned potential PET-MAD (61 atoms): 957 s on 16 vCPUs (AMD EPYC).", "rev-vdW-DF2 search for a saddle and its ends in our DFT code, with the learned potential PET-MAD choosing the steps (61 atoms): 689 s on 16 vCPUs (Intel Xeon).", "rev-vdW-DF2 relaxation of a slab in our DFT code (54 atoms): 20 s on 16 vCPUs (AMD EPYC).", "rev-vdW-DF2 single point on a slab in our DFT code, with a search for lower electronic states, 3 runs (54 to 61 atoms): 17 to 151 s each on 16 vCPUs (AMD EPYC, Intel Xeon).", "r²SCAN+rVV10 single point on a slab in our DFT code, with a search for lower electronic states, 2 runs (54 to 61 atoms): 51 to 94 s each on 16 vCPUs (AMD EPYC).", "optB88-vdW single point on a slab in our DFT code, with a search for lower electronic states, 2 runs (54 to 61 atoms): 41 to 173 s each on 16 vCPUs (Intel Xeon).", "RPBE single point on a slab in our DFT code, with a search for lower electronic states, 2 runs (54 to 61 atoms): 24 to 41 s each on 16 vCPUs (AMD EPYC, Intel Xeon).", "searches for saddles and their ends with a learned potential, and not DFT (61 atoms): 14 s on one shared H100.", "rev-vdW-DF2 force constants of an adsorbate by finite differences in our DFT code, 2 runs (61 atoms): 452 to 786 s each on 16 vCPUs (Intel Xeon)."]}